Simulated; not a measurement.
{"formula": "ZrO2", "space_group": "P4_2/nmc", "property": "a dopant's or impurity's charge states, levels and formation energy", "of": {"defect": "interstitial Zn"}, "series": ["Guests between the atoms in ZrO2 (P4_2/nmc)", "Zn between the atoms in different crystals"], "results": {"r²SCAN": {"method": {"name": "r²SCAN supercell at one k-point, searched from several starting structures in PBEsol, corrected for its size, and set against HSE06's band edges, with the energies of the states that are stable or nearly so from a larger supercell of 144 atoms", "program": "VASP 6.6.1 for the supercells and the alignment of the band edges, and our DFT code for the host's permittivities, gap in HSE06 and competing phases, with our own scripts for the search, the relaxations and the size correction", "known_error": "As it's run here, against 10 measured levels of interstitials (all in Si or Ge), this method was 0.08 eV off on average, or 7% of the gap (18% at worst), where guessing mid-gap is 27% off. Any that it didn't find in the gap (2) count as at its edge. That passed our mark. The tests of the method as it's run here weren't blind: the calculation, and our rules for which values count, were refined after results on those cases had been seen, though nothing was fitted to them. Formation energies were checked only for 8 interstitial 3d metals in Si, and were 0.43 eV (16%) from measured ones on average, and mostly too low.", "formation_energies": "They are VASP's, all lowered by 0.13 eV, which is our DFT code's difference from it on single points at a charge of +2, each with its own elements. That is because VASP's PAW files here are lighter."}, "values": {"host_band_gap_in_HSE06_eV": 5.71, "stable_charges": [2, 0], "further_charges_may_be_stable": true, "transition_levels": [{"charges": "+2/0", "above_valence_band_eV": 4.93, "below_conduction_band_eV": 0.78}], "formation_energy_with_fermi_level_at_valence_band_top_eV": {"+2": -3.81, "0": 6.04}, "formation_energy_with_fermi_level_in_mid_gap_eV": 1.89, "growth_for_these_energies": {"favours_the_defect": "most", "chemical_potentials_from_elements_at_0_K_eV": {"Zn": 0.0}, "in_equilibrium_with": ["elemental Zn"]}}, "bader_charges": {"method": "Bader's partition of r²SCAN's density in our DFT code, on VASP's structures and spins, in units of e. They are usually much smaller than formal charges.", "by_the_cell's_charge": {"+2": {"guest": 1.25, "nearest_neighbours": [{"element": "O", "count": 6, "mean_charge": -1.33, "in_the_perfect_crystal": -1.35}]}, "0": {"guest": 0.48, "nearest_neighbours": [{"element": "O", "count": 5, "mean_charge": -1.35, "in_the_perfect_crystal": -1.35}]}}}, "second_code": {"method": "Our DFT code repeated the stable states in r²SCAN as single points on VASP's structures and spins, with its own PAW files and its own energies of the elements. It then searched each for a lower electronic state, with the spin free and the atoms held. The structures, the band edges, any change in a larger supercell and any hydrogen-like estimate are taken from the first calculation, so those aren't checked.", "levels_above_valence_band": {"(+2/0)": {"VASP_eV": 4.93, "dft_eV": 4.94, "difference_as_percent_of_the_gap": 0.2}}, "formation_energy_from_the_elements_in_mid_gap": {"VASP_eV": 2.02, "dft_eV": 1.89, "difference_as_percent": -6.3}, "search_by_charge": {"+2": "It found no state more than 0.05 eV lower.", "0": "It found no state more than 0.05 eV lower."}}}, "HSE06": {"method": {"name": "HSE06 supercell at one k-point, with the atoms relaxed from where r²SCAN left them after a search in PBEsol, and corrected for its size, with r²SCAN's changes of energy in a larger supercell of 144 atoms", "program": "Our DFT code, after the semilocal runs in VASP 6.6.1, with our own scripts for the search, the relaxations and the size correction", "known_error": "As it's run here, against 9 measured levels of interstitials (all in Si or Ge), this method was 0.13 eV off on average, or 12% of the gap (28% at worst), where guessing mid-gap is 26% off. Any that it didn't find in the gap (2) count as at its edge. That missed our pass mark, since it lacked over a fifth of the levels. It gave no value for 1 more. The tests of the method as it's run here weren't blind: the calculation, and our rules for which values count, were refined after results on those cases had been seen, though nothing was fitted to them."}, "values": {"host_band_gap_eV": 5.71, "stable_charges": [2, 0], "further_charges_may_be_stable": true, "transition_levels": [{"charges": "+2/0", "above_valence_band_eV": 5.01, "below_conduction_band_eV": 0.7}]}}, "DD-RSH-CAM": {"method": {"name": "DD-RSH-CAM supercell at one k-point, with the atoms relaxed from where r²SCAN left them after a search in PBEsol, and corrected for its size, with r²SCAN's changes of energy in a larger supercell of 144 atoms", "program": "Our DFT code, after the semilocal runs in VASP 6.6.1, with our own scripts for the search, the relaxations and the size correction", "known_error": "As it's run here, against 9 measured levels of interstitials (all in Si or Ge), this method was 0.23 eV off on average, or 20% of the gap (54% at worst), and mostly too high, where guessing mid-gap is 26% off. Any that it didn't find in the gap (2) count as at its edge. That missed our pass mark, since it lacked over a fifth of the levels. It gave no value for 1 more. The tests of the method as it's run here weren't blind: the calculation, and our rules for which values count, were refined after results on those cases had been seen, though nothing was fitted to them."}, "values": {"host_band_gap_eV": 6.64, "stable_charges": [2, 0], "further_charges_may_be_stable": true, "transition_levels": [{"charges": "+2/0", "above_valence_band_eV": 5.69, "below_conduction_band_eV": 0.94}]}}}, "agreement": "The functionals r²SCAN, HSE06 and DD-RSH-CAM agree that this defect can turn positive (a donor level), and that it is stable at a charge of +2 and 0. A level counts here however deep it is, and needn't dope the crystal. Further charges may be stable in each. The one level that can be compared is (+2/0): r²SCAN, HSE06 and DD-RSH-CAM put it 86%, 88% and 86% of the way up their gaps, and differ by 2% of the gap. These results aren't independent: the hybrids start from r²SCAN's structures and spins, or from each other's, and try no other charge, and r²SCAN takes HSE06's band edges.", "formation_energy_from_the_elements_in_mid_gap": {"about": "The guest comes from its element at 0 K, and any atom that it replaces returns to its own, so no compound limits their chemical potentials. The Fermi level is in the middle of HSE06's gap, and each method has its own lowest charge there. The elements have r²SCAN's structures and magnetic orders in each method, but for weak moments and moves worth under 0.05 eV, and any change that r²SCAN found in a larger supercell is added in each. Unless it's noted otherwise, the r²SCAN and rev-vdW-DF2 values are VASP's, shifted by our DFT code's difference from it on single points in r²SCAN. The HSE06 value comes from the same code and supercells as its levels, with no dispersion forces. The rev-vdW-DF2 value comes from single points in VASP on r²SCAN's structures and spins, at each charge within 0.5 eV of the lowest in r²SCAN. HSE06's and rev-vdW-DF2's formation energies haven't been checked against measurements.", "r²SCAN": {"program": "VASP, shifted towards our DFT code", "charge": 2, "energy_eV": 1.89}, "HSE06": {"program": "our DFT code", "charge": 2, "energy_eV": 1.82, "by_charge_with_fermi_level_at_valence_band_top_eV": {"+2": -3.89, "0": 6.13}}, "rev-vdW-DF2": {"program": "VASP, shifted towards our DFT code", "charge": 2, "energy_eV": 2.16}, "agreement": {"on_the_sign": "they agree", "spread_eV": 0.34, "spread_as_percent_of_the_mean_size": 17}}, "explaining_quantities": {"about": "These are for the first supercell, and the charges that came out stable, except those whose energy is only an estimate. Each functional relaxes from the last one's structure, and stops once it's predicted to gain under 8 meV more (16 in r²SCAN, after its first step), so distances may be a few hundredths of an Å off its own minimum, or still the last one's. One k-point can split bonds that should be equal, by as much as 6% for a soft centre in a narrow gap, and so a splitting of that size doesn't show a real distortion. A guest's move off its site may be false too. Orbitals are Kohn–Sham ones at the supercell's one k-point, which misses the band edges, and count from that functional's own valence-band top with no correction for the cell's charge, so they aren't transition levels. The nearest atoms needn't all be bonded.", "host_band_edges_on_r²SCAN's_structure_with_the_mean_potentials_aligned": {"r²SCAN": {"valence_band_top_eV": 0.0, "conduction_band_bottom_eV": 4.59}, "HSE06": {"valence_band_top_eV": -0.72, "conduction_band_bottom_eV": 4.99}}, "host_static_permittivity_in_r²SCAN_principal_values": [18.0, 76.2, 76.2], "r²SCAN": {"moments_and_shares": "within VASP's atomic spheres", "by_charge": {"+2": {"no_atom_moved_in_this_functional": true, "nearest_atoms_Å": {"O": [2.0, 2.0, 2.01, 2.01, 2.3, 2.31]}, "largest_move_of_a_host_atom_Å": 0.25, "the_cell's_moment_μB": 0, "highest_filled_orbital": {"eV": -0.11, "percent_on_the_guest": 1}, "lowest_empty_orbital": {"eV": 4.7, "percent_on_the_guest": 1}}, "0": {"nearest_atoms_Å": {"O": [1.99, 2.06, 2.21, 2.36, 2.42]}, "largest_move_of_a_host_atom_Å": 0.62, "the_cell's_moment_μB": 0, "highest_filled_orbital": {"eV": 2.97, "percent_on_the_guest": 27}, "lowest_empty_orbital": {"eV": 4.74, "percent_on_the_guest": 3}}}}, "HSE06": {"moments_and_shares": "Hirshfeld's and Voronoi's, in our DFT code", "by_charge": {"+2": {"nearest_atoms_Å": {"O": [1.98, 1.98, 1.99, 1.99, 2.31, 2.32]}, "largest_move_of_a_host_atom_Å": 0.26, "the_cell's_moment_μB": 0, "highest_filled_orbital": {"eV": -0.11, "percent_on_the_guest": 1}, "lowest_empty_orbital": {"eV": 5.85, "percent_on_the_guest": 1}}, "0": {"nearest_atoms_Å": {"O": [1.97, 2.06, 2.2, 2.33, 2.46]}, "largest_move_of_a_host_atom_Å": 0.67, "the_cell's_moment_μB": 0, "highest_filled_orbital": {"eV": 3.39, "percent_on_the_guest": 27}, "lowest_empty_orbital": {"eV": 5.88, "percent_on_the_guest": 3}}}}, "DD-RSH-CAM": {"moments_and_shares": "Hirshfeld's and Voronoi's, in our DFT code", "by_charge": {"+2": {"nearest_atoms_Å": {"O": [1.97, 1.97, 1.98, 1.98, 2.31, 2.32]}, "largest_move_of_a_host_atom_Å": 0.27, "the_cell's_moment_μB": 0, "highest_filled_orbital": {"eV": -0.11, "percent_on_the_guest": 0}, "lowest_empty_orbital": {"eV": 6.78, "percent_on_the_guest": 1}}, "0": {"nearest_atoms_Å": {"O": [1.97, 2.08, 2.16, 2.25]}, "largest_move_of_a_host_atom_Å": 0.73, "the_cell's_moment_μB": 0, "highest_filled_orbital": {"eV": 3.77, "percent_on_the_guest": 27}, "lowest_empty_orbital": {"eV": 6.81, "percent_on_the_guest": 3}}}}}, "structure": {"host": {"relaxed_in": "r²SCAN", "relaxed_by": "our DFT code", "origin_choice": 2, "cell": {"a": 3.601, "c": 5.227}, "sites": [["Zr", "2a", 0.75, 0.25, 0.75], ["O", "4d", 0.25, 0.25, 0.0532]], "starting_structure": "a calculated one from the Materials Project"}, "defect_in_r²SCAN": {"supercell_vectors_Å": [[3.601, 7.202, -5.227], [3.601, 7.202, 5.227], [7.202, -3.601, -5.227]], "the_16_nearest_atoms_from_the_guest_by_charge_Å": {"+2": [["O", 0.01, -1.69, 1.07], ["O", 0.02, 1.69, 1.07], ["O", 1.84, 0.0, -0.81], ["O", -1.85, 0.01, -0.78], ["O", -0.04, -1.72, -1.52], ["O", 0.01, 1.74, -1.52], ["O", -1.81, 0.02, 1.8], ["O", 1.84, -0.03, 1.78], ["Zr", 0.02, 0.01, -2.71], ["Zr", -1.92, -1.93, 0.17], ["Zr", -1.95, 1.91, 0.2], ["Zr", 1.99, -1.88, 0.21], ["Zr", 1.94, 1.93, 0.17], ["Zr", 0.01, 0.01, 2.86], ["O", -1.82, -0.02, -3.52], ["O", 1.86, 0.04, -3.54]], "0": [["O", 0.07, -1.72, 1.0], ["O", -1.87, 0.08, -0.86], ["O", 0.18, -1.54, -1.57], ["O", 2.16, 0.08, -0.97], ["O", -1.68, 0.18, 1.73], ["O", 0.13, 1.94, -1.63], ["O", 1.92, 0.22, 1.71], ["Zr", -1.66, 1.99, 0.1], ["Zr", 1.82, 1.88, 0.06], ["Zr", -1.94, -1.81, 0.11], ["Zr", 2.04, -1.78, 0.09], ["O", 0.12, 2.57, 1.02], ["Zr", 0.19, 0.17, -2.77], ["Zr", 0.12, 0.1, 2.79], ["O", -1.68, 0.22, -3.54], ["O", -1.71, -3.46, -1.0]]}}}, "notes": {"on all the methods": ["Charges from +2 to 0 were calculated, in a supercell of 60 atoms whose images lie 9.6 Å apart. There, at one mean-value k-point, away from Γ, VASP relaxed 37 defect structures with PBEsol, and then, with r²SCAN, the best at each charge that the defect held. A relaxation stops, often at its first step in the second functional, once it is predicted to gain under 4 meV more in the first or 8 meV in the second (16 after its first step), and that gain is counted. One that runs out of steps may have up to 50 meV left. The size correction (after Kumagai and Oba) uses a static permittivity of 18 to 76 by axis. Of the structures in PBEsol, 28 began from random places, at charges of +2, +1 and 0, and nine of these came to no usable end. Where PBEsol left other forms near the best there, the lowest few were relaxed in r²SCAN too. Last, two in PBEsol began from the best structure of a nearby charge. That stage found no clearly lower state that is counted.", "No run was made at a negative charge, since the search stops where PBEsol shows no level of the defect's own for more electrons, so such a state isn't ruled out.", "Only its likeliest places and some random ones were calculated, so a lower one may have been missed.", "A guest that takes a host atom's site, and leaves that atom between the others, can count as this defect too, but the search often misses such forms. The values aren't compared with those of the two as separate defects, which may cost less.", "Only the nearest neighbours are listed, so longer bonds may be left out.", "Every value leaves out spin–orbit coupling, which in r²SCAN hardly changes the host's gap.", "The host was relaxed with its symmetry kept. On a coarser k-mesh that both codes took, VASP's gap with the supercell's PAW files differs from our DFT code's in HSE06 by +0.002 eV (+0.0%), and in DD-RSH-CAM by +0.007 eV (+0.1%).", "DD-RSH-CAM's share of exact exchange comes from the electronic permittivity in r²SCAN, and wasn't made self-consistent. Fitted to the screening in the random-phase approximation on r²SCAN's bands, its inverse range is 1.49 Å⁻¹.", "The search can still miss a lower structure. In 91 settled defects of a random sample, twelve further random starting structures at each charge that they held lowered the least energy at some Fermi level by over 0.1 eV in 11, in r²SCAN's first supercell. The median of those falls was 0.4 eV (17% of the gap), and the largest 1.9 eV. Counting unstable charges too, 27 of 424 states fell by over 0.1 eV. This record's values include no such further random structures.", "To scale any error here, 0.1 eV is 1.8% of this crystal's gap in HSE06. The tests and other runs of ours that the methods' notes cite mostly used earlier builds of the programs."], "on r²SCAN": ["Aligned by the mean electrostatic potential, HSE06's valence-band top lies 0.72 eV below r²SCAN's, and its conduction-band bottom 0.40 eV above r²SCAN's, whose gap is 4.59 eV with the supercell's settings. Unless it is said below, a deep level stays put while those edges move, so its depth changes by that edge's shift.", "With r²SCAN, VASP also relaxed the states that are stable or nearly so in a larger supercell, of 144 atoms whose images lie 12.7 Å apart, and corrected them likewise. That changed their energies by −0.17 eV at +2, −0.09 eV at +1, −0.07 eV at +1 with the electron trapped, −0.09 eV at +1 with the electron trapped in another way and −0.02 eV at 0. The results include those changes, while the structures and the relaxation that follows a capture are the first cell's. Any other charge takes the change of the nearest one that was repeated without a trapped carrier. Counting from the valence-band top, the first cell alone gave (+2/0) at 4.85 eV. A still larger cell might move the formation energy by up to as much again, either way.", "The level (+2/0) takes more than one electron at once (negative U), and there the charge +1 lies 0.20 eV higher with its electron self-trapped (and its self-interaction taken out).", "At a charge of +2, it has 6 O at 2.00 to 2.31 Å. At a charge of 0, it has 5 O at 1.99 to 2.42 Å.", "The following capture's numbers are only for information, and aren't settled, since one of its two states is never stable. At a charge of +1 the defect can capture a hole from the valence-band top, which frees 5.13 eV. The atoms then move, by 2.0 amu^½ Å in mass-weighted distance, and give 0.86 eV to phonons, so the emission peaks at 4.27 eV. Of that relaxation, 0.32 eV is the correction for the cell's size, mostly for the ions' polarisation beyond it. The motion and its forces are only those within the cell. By the forces that set off that motion, the phonons' mean energy is 70 meV, and so the Huang–Rhys factor is 12. That makes the band 0.58 eV wide at half its height in the cold, and 0.62 eV at 300 K. The two states' parabolas cross 5.3 eV up, which is the classical barrier to capture without light. Any error in HSE06's gap passes into these energies. This capture is at the level (+2/+1), 5.13 eV above the valence-band top and 0.58 eV below the conduction-band bottom. That isn't among the levels above, since the state at a charge of +1 misses being stable by 0.20 eV where it comes nearest. In that state the electron traps itself. 67% of its orbital is on one Zr, with 8% on one Zn nearby. The Zr's 8 bonds to O, of 2.02 to 2.69 Å, lengthen by between 0.04 and 0.09 Å.", "With the Fermi level at the valence-band top, the formation energy is 1.31 eV at a charge of +1. By these runs that charge is never stable.", "With the Fermi level less than 1.91 eV above the valence-band top its energy is below zero, so it would form until it had pushed the Fermi level back.", "HSE06 often makes so wide a gap too narrow, by a few tenths of an eV or, in the widest, by over 2 eV, so levels may lie further from one edge or both than is given, and one just inside the true gap may be missed. The edges' error also passes into the formation energies of charged states, and of those with a shallow or localised carrier.", "The chemical potentials rest on energies at 0 K in r²SCAN, by our DFT code, of the elements, the host and any competing phases, each relaxed within its symmetry and searched for lower magnetic states in small cells. Those phases were picked from lists of known and predicted crystals by earlier calculations and learned potentials' estimates, so one may have been missed. Unmeasured cells that seem to be only the host with a little of the guest weren't counted."], "on HSE06": ["Our DFT code then relaxed the perfect cell and four of the defect's structures in HSE06, on the same lattice. The perfect cell's atoms moved by up to 0.02 Å, which gained 0.02 eV, and the defect's structures were given the same moves beforehand. The valence-band top and the gap of 5.71 eV are HSE06's by our DFT code for the crystal's own cell, whose atoms were relaxed likewise, but on a k-mesh and with its symmetry kept. That hardly changed the gap.", "At each structure's end our DFT code searched for a lower electronic state, with the net spin free. The atoms were held in that search, so it can miss a state that is lower only once they have moved. For the states that count it found none more than 0.03 eV lower.", "With r²SCAN, VASP also relaxed the states that are stable or nearly so in a larger supercell, of 144 atoms whose images lie 12.7 Å apart, and corrected them likewise. That changed their energies by −0.17 eV at +2, −0.09 eV at +1 and −0.02 eV at 0. HSE06 wasn't run in that cell, and its energies at those charges are given the same changes. Any other charge takes the change of the nearest one that was repeated without a trapped carrier. Where its own electron is spread and not trapped, that state takes the change of the one without it.", "As the Fermi level rises through the gap, the defect's charge goes from +2 to 0. (+2/0) lies 5.01 eV above the valence-band top and 0.70 eV below the conduction-band bottom. It takes more than one electron at once (negative U), and there the charge +1 lies 0.29 eV higher. No negative state was found to be stable in the gap.", "Counting from the valence-band top, the study from r²SCAN's energies, in the same gap, has (+2/0) at 4.93 eV.", "At a charge of +2, it has 6 O at 1.98 to 2.32 Å. At a charge of 0, it has 4 O at 1.97 to 2.33 Å.", "The defect's own relaxation in HSE06 gained 0.01 eV at +2, 0.07 eV at +1 and 0.03 eV at 0.", "The following capture's numbers are only for information, and aren't settled, since one of its two states isn't counted as stable. At a charge of 0 the defect can capture a hole from the valence-band top, which frees 4.72 eV. The atoms then move, by 7.5 amu^½ Å in mass-weighted distance, and give 1.37 eV to phonons, so the emission peaks at 3.35 eV. Of that relaxation, 0.43 eV is the correction for the cell's size, mostly for the ions' polarisation beyond it. The motion and its forces are only those within the cell. By the forces that set off that motion, the phonons' mean energy is 58 meV, and so the Huang–Rhys factor is 24. That makes the band 0.66 eV wide at half its height in the cold, and 0.74 eV at 300 K. The two states' parabolas cross 2.1 eV up, which is the classical barrier to capture without light. Any error in HSE06's gap passes into these energies. The two charges' structures weren't found in matching places and orientations, and copies that are alike in the crystal can differ in energy in this supercell at its one k-point. So the final state was relaxed again from its copy nearest the initial structure, and ended 0.11 eV higher. The forces lead towards that copy, so the relaxation and distance above are to it. This capture is at the level (+1/0), 4.72 eV above the valence-band top and 0.99 eV below the conduction-band bottom. That isn't among the levels above, since the state at a charge of +1 misses being stable by 0.29 eV where it comes nearest. In that state, with one unpaired electron and 59% of the atoms' spin on one Zr, it has 6 O at 2.01 to 2.23 Å.", "HSE06 often makes so wide a gap too narrow, by a few tenths of an eV or, in the widest, by over 2 eV, so levels may lie further from one edge or both than is given, and one just inside the true gap may be missed."], "on DD-RSH-CAM": ["Our DFT code then relaxed the perfect cell and four of the defect's structures in DD-RSH-CAM, on the same lattice. The perfect cell's atoms moved by up to 0.03 Å, which gained 0.08 eV, and the defect's structures were given the same moves beforehand. The valence-band top and the gap of 6.64 eV are DD-RSH-CAM's by our DFT code for the crystal's own cell, whose atoms were relaxed likewise, but on a k-mesh and with its symmetry kept. That widened the gap by 0.03 eV. DD-RSH-CAM's share of exact exchange falls from 100% at short range to 20% at long range, which is the inverse of the crystal's electronic permittivity, and is half way between at 0.3 Å. Where a band edge is made of d levels whose shell isn't full, DD-RSH-CAM's gap can be far too wide: by 1 to 3 eV in the monoxides from MnO to NiO (Liu et al., 2020, J. Phys.: Condens. Matter 32, 015502). In our tests it is 0.7 eV too wide in TiO₂, whose shell is empty, and in LiCoO₂, whose cobalt has no moment, it is 6.5 eV where HSE06 gives 4.2.", "At each structure's end our DFT code searched for a lower electronic state, with the net spin free. The atoms were held in that search, so it can miss a state that is lower only once they have moved. For the states that count it found none more than 0.03 eV lower.", "With r²SCAN, VASP also relaxed the states that are stable or nearly so in a larger supercell, of 144 atoms whose images lie 12.7 Å apart, and corrected them likewise. That changed their energies by −0.17 eV at +2, −0.09 eV at +1 and −0.02 eV at 0. DD-RSH-CAM wasn't run in that cell, and its energies at those charges are given the same changes. Any other charge takes the change of the nearest one that was repeated without a trapped carrier. Where its own electron is spread and not trapped, that state takes the change of the one without it.", "As the Fermi level rises through the gap, the defect's charge goes from +2 to 0. (+2/0) lies 5.69 eV above the valence-band top and 0.94 eV below the conduction-band bottom. It takes more than one electron at once (negative U), and there the charge +1 lies 0.14 eV higher. No negative state was found to be stable in the gap.", "Counting from the valence-band top, the study from r²SCAN's energies, in HSE06's gap of 5.7 eV, has (+2/0) at 4.93 eV. That puts (+2/0) 0.78 eV below HSE06's conduction-band bottom.", "At a charge of +2, it has 6 O at 1.97 to 2.32 Å. At a charge of 0, it has 4 O at 1.97 to 2.25 Å, and one O atom has moved 0.7 Å away from it.", "The defect's own relaxation in DD-RSH-CAM gained 0.03 eV at +2, 0.13 eV at +1 and 0.10 eV at 0.", "The following capture's numbers are only for information, and aren't settled, since one of its two states isn't counted as stable. At a charge of 0 the defect can capture a hole from the valence-band top, which frees 5.55 eV. The atoms then move, by 8.1 amu^½ Å in mass-weighted distance, and give 1.53 eV to phonons, so the emission peaks at 4.02 eV. Of that relaxation, 0.43 eV is the correction for the cell's size, mostly for the ions' polarisation beyond it. The motion and its forces are only those within the cell. By the forces that set off that motion, the phonons' mean energy is 53 meV, and so the Huang–Rhys factor is 29. That makes the band 0.67 eV wide at half its height in the cold, and 0.77 eV at 300 K. The two states' parabolas cross 2.6 eV up, which is the classical barrier to capture without light. Any error in DD-RSH-CAM's gap passes into these energies. The two charges' structures weren't found in matching places and orientations, and copies that are alike in the crystal can differ in energy in this supercell at its one k-point. So the final state was relaxed again from its copy nearest the initial structure, and ended 0.15 eV higher. The forces lead towards that copy, so the relaxation and distance above are to it. This capture is at the level (+1/0), 5.55 eV above the valence-band top and 1.08 eV below the conduction-band bottom. That isn't among the levels above, since the state at a charge of +1 misses being stable by 0.14 eV where it comes nearest. In that state, with one unpaired electron and 61% of the atoms' spin on one Zr, it has 6 O at 2.01 to 2.21 Å."]}, "run_times": ["HSE06 single point, with a search for lower states, in our DFT code (60 atoms): 11 s on one H200.", "HSE06 relaxation, with a search for lower states, in our DFT code (60 atoms): 10 s on one H200.", "HSE06 band edges of the host in our DFT code (6 atoms): 7 s on 16 vCPUs (AMD EPYC).", "HSE06 relaxation of the host's own cell in our DFT code (6 atoms): 18 s on 8 vCPUs (AMD EPYC).", "HSE06 band edges of the host in our DFT code (6 atoms): 16 s on 8 vCPUs (AMD EPYC).", "HSE06 relaxation, with a search for lower states, in our DFT code, 5 runs (61 atoms): 305 to 1,184 s each on 8 vCPUs (AMD EPYC, Intel Xeon).", "DD-RSH-CAM single point, with a search for lower states, in our DFT code (60 atoms): 29 s on one H200.", "DD-RSH-CAM relaxation, with a search for lower states, in our DFT code (60 atoms): 12 s on one H200.", "DD-RSH-CAM band edges of the host in our DFT code (6 atoms): 8 s on 16 vCPUs (AMD EPYC).", "DD-RSH-CAM relaxation of the host's own cell in our DFT code (6 atoms): 31 s on 8 vCPUs (Intel Xeon).", "DD-RSH-CAM band edges of the host in our DFT code (6 atoms): 13 s on 8 vCPUs (AMD EPYC).", "DD-RSH-CAM relaxation, with a search for lower states, in our DFT code, 6 runs (60 to 61 atoms): 316 to 3,058 s each on 8 vCPUs (AMD EPYC, Intel Xeon).", "HSE06 single point, with a search for lower states, in our DFT code (61 atoms): 189 s on 8 vCPUs (AMD EPYC).", "DD-RSH-CAM single point, with a search for lower states, in our DFT code (61 atoms): 311 s on 8 vCPUs (AMD EPYC).", "HSE06 single point of a reference in our DFT code (2 atoms): 28 s on 8 vCPUs (AMD EPYC).", "r²SCAN single point, with a search for lower states, in our DFT code, 3 runs (60 to 61 atoms): 27 to 48 s each on 8 vCPUs (AMD EPYC).", "r²SCAN single point of a reference in our DFT code (2 atoms): 6 s on 8 vCPUs (AMD EPYC)."]}